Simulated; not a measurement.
{"formula": "Bi2MnTe4", "space_group": "R-3m", "property": "the elastic constants, and the bulk, shear and Young's moduli", "method": {"name": "small strains, starting from the crystal as relaxed in SCAN", "program": "VASP 6.6.1", "run_in": "SCAN", "as_run": ["VASP strained the relaxed crystal, in SCAN."], "by_quantity": ["bulk modulus: SCAN, Hill's mean"], "in_general": "The cell is strained slightly along each independent direction, its atoms are relaxed, and the elastic constants are read from the stresses, in the ground state's own method and magnetic order. The moduli are Hill's means for a dense polycrystal at 0 K. They say how a perfect crystal gives at first, and nothing of when it yields or breaks. Our DFT code, VASP or ABINIT gives the forces and stresses, and our own scripts fit the constants to them. Outside our DFT code they also relax the atoms, and they correct VASP's stress for its cutoff."}, "notes": ["VASP strained the relaxed crystal, in SCAN."], "values": {"bulk_modulus_in_GPa": 25, "shear_modulus_in_GPa": 15, "Young's_modulus_in_GPa": 38}, "structure": {"cell": {"a": 4.313, "c": 41.878}, "sites": [["Bi", "6c", 0, 0, 0.4209], ["Mn", "3a", 0, 0, 0], ["Te", "6c", 0, 0, 0.129], ["Te", "6c", 0, 0, 0.2971]], "relaxed_in": "SCAN", "starting_structure": "a measured one from the Crystallography Open Database"}, "notes_on_the_results": {"notes": ["Elastic constants in GPa (atoms relaxed under strains of about 1%, x along a and y in the plane of a and b, averaged over magnetic domains): C₁₁ = 63.4, C₁₂ = 21.0, C₁₃ = 13.8, C₃₃ = 24.6, C₄₄ = 13.7, C₁₄ = 4.3.", "A polycrystal, by Hill's mean: bulk modulus 24.6 GPa, shear modulus 15.3 GPa, Young's modulus 38.0 GPa, Poisson's ratio 0.24."]}, "run_times": {"this_calculation": ["The learned potential PET-OMat, finite-difference Hessian to precondition DFT's relaxation, 9 runs (14 atoms): 10 to 11 s each on 4 vCPUs (AMD EPYC), summing to 93 s.", "VASP, SCAN relaxation in a fixed cell for the elastic constants, 9 runs (14 atoms, 120 k-points, spin-polarised): from 46 min (3 steps) to 2.5 h (6 steps) on 32 vCPUs, summing to 11 h.", "VASP, SCAN single point for the elastic constants (14 atoms, 120 k-points, spin-polarised): 31 min on 16 vCPUs (Intel Xeon).", "Together these used 366 vCPU-hours."]}}